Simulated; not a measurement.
{"material": "amorphous SiO₂/largely crystalline HfO₂ with an oxide layer of 75% Ti and 25% Li", "family": "dipole layers between amorphous silica and largely crystalline hafnia", "design": {"dopant": "Li", "codopant": "Ti", "share": 75}, "added_cations_1e14_per_cm2": {"Li": 1.81, "Ti": 5.44}, "method": "Learned potentials made this structure. NEP89 quenched the two films, and PET-MAD relaxed them, and then, with every mass set to 25 u, melted the middle of the stack at 5000 K, held it at 3200 K for 4.5 ps, cooled it to 1400 K in 9 ps and then to 100 K, and relaxed it. r²SCAN at 500 eV (PAW, Γ point, dipole correction) then relaxed it for up to 12 steps, towards 0.12 eV/Å. Atoms tagged 0 stayed where the potentials put them, and those tagged 2 moved as one body. The undoped stacks' and crystalline oxides' values were calculated beforehand in the DFT code, with the same PAW files. A threshold shift is the vacuum step of a blank, which is the same stack with a layer of HfO₂, less this stack's.", "check_against_measurements": "This method missed its check: for six elements, differences between mean shifts were 0.32 V off, where 0.25 was allowed and predicting no change gives 0.44. That supports a large change's direction, and not its size. The other quantities are unchecked. No measured shift was compared for Li. Measured with Ti alone, in other stacks: about +0.25 V for 1 nm of its oxide (Maeng et al., Applied Physics Letters 96, 082905, 2010).", "limits": "There is no silicon channel, gate metal or fixed charge, and the layer was put at the interface by hand. The potentials have no explicit long-range electrostatics. PET-MAD's energies favour large dipoles more than r²SCAN's do, so it probably exaggerates differences between layers. The slab's free faces can set its gap. The melt's height is fixed by an assumed volume for each oxide, which the added thickness mostly repeats.", "note": "This is one small glass. Its step scatters from glass to glass by 0.6 to 1.2 V, depending on the layer, so only the mean of many is a prediction. A state's shares are as the DFT code divides it among the atoms, and another division would give other shares.", "zero_of_the_shifts": "The blank only adds HfO₂ to HfO₂, which should shift nothing, yet its vacuum step lies 0.26 ± 0.05 V from that of the stack with no layer, for an unknown cause. So the zero of these shifts is unsure by about that much, and those from the blank were mostly more negative than the measured ones.", "threshold_shift_of_all_cells_V": {"mean": -0.454, "standard_error": 0.077, "cells": 128, "mean_from_the_stack_with_no_layer": -0.189}, "r2SCAN": {"vacuum_step_hafnia_less_silica_eV": 0.404, "slab_gap_eV": 3.06, "highest_filled_state_shares": {"Si": 0.0, "O": 0.95, "Hf": 0.04, "Li": 0.0, "Ti": 0.0}, "lowest_empty_state_shares": {"Si": 0.03, "O": 0.21, "Hf": 0.0, "Li": 0.0, "Ti": 0.75}, "threshold_shift_V": -0.801, "largest_force_left_eV_per_angstrom": 0.111, "dopants": {"Li": {"effective_coordination_number": 3.53, "oxygen_bond_angstrom": 2.079, "share_of_its_oxygens_on_Si": 0.5, "share_of_its_oxygens_on_Hf": 0.62}, "Ti": {"effective_coordination_number": 4.25, "oxygen_bond_angstrom": 1.867, "share_of_its_oxygens_on_Si": 0.38, "share_of_its_oxygens_on_Hf": 0.58}}, "Si_O_Si_bridges": 42, "oxygens_on_one_Si": 12, "O_O_bonds": 0}, "structure_from_the_learned_potentials": {"cell_angstrom": [10.5, 10.5, 30.0], "elements": "Si O O Si Si Si Si O O Si Si O Si O O O O O O Si O O Si O O O O Si O Si O Si O O O O O O Si O O O Si O Si O Si Si O Si O Si Si O O Si O O O O O O O Si O Si O O O O O O O O O O Hf O O O O O O Hf Hf O Hf Hf Hf Hf O Hf O O Hf Hf Hf O O O O O O Hf Hf O O O O O O O Hf O O Hf O O O O O Hf O Hf O O O O O O O Hf O Hf O Hf Hf O O O Hf O Hf Hf O O Li O Li Ti O Ti O O O Ti O O O O Ti O Ti Ti O", "tags": "111001111100101010001101100110101000101010111000011100101001101101110101111211211211111112111211211121221121112122111221211122121221121121112211111111111111111111111", "positions_angstrom": [[8.305, 0.603, 13.618], [4.52, 4.565, 10.706], [2.559, 1.649, 13.265], [3.596, 3.694, 6.842], [5.059, 10.08, 8.662], [7.77, 6.574, 13.911], [2.58, 5.766, 12.584], [9.286, 0.378, 12.323], [0.28, 2.643, 14.305], [1.432, 8.503, 12.699], [6.963, 6.134, 8.429], [6.933, 4.547, 8.72], [9.507, 9.703, 11.223], [4.485, 0.013, 5.452], [6.516, 4.466, 12.521], [4.47, 0.942, 7.966], [4.513, 2.973, 12.709], [0.477, 1.61, 8.109], [4.698, 9.013, 7.514], [1.615, 8.083, 7.301], [4.185, 5.811, 12.821], [10.237, 5.736, 9.623], [4.222, 6.594, 6.795], [0.044, 4.227, 12.031], [8.252, 3.556, 10.855], [10.227, 4.294, 7.451], [6.672, 10.283, 8.828], [4.246, 9.412, 11.478], [4.918, 4.101, 14.854], [5.058, 1.201, 6.448], [8.864, 7.681, 14.411], [3.952, 9.093, 6.05], [10.028, 10.483, 9.927], [4.401, 7.62, 5.514], [2.312, 8.982, 6.092], [0.42, 6.954, 7.228], [1.808, 7.009, 13.222], [8.428, 6.353, 7.727], [4.384, 3.207, 9.826], [5.656, 6.439, 7.537], [0.144, 8.638, 11.717], [4.059, 3.789, 8.39], [3.647, 1.711, 12.102], [3.357, 2.146, 10.562], [7.269, 3.254, 9.619], [4.502, 2.638, 5.998], [7.608, 0.792, 7.93], [0.862, 3.185, 7.926], [8.03, 2.126, 8.801], [6.965, 7.854, 11.171], [1.056, 9.28, 14.066], [0.738, 4.787, 10.507], [9.959, 5.845, 7.967], [2.048, 3.235, 6.826], [8.1, 8.979, 10.938], [10.395, 0.1, 8.363], [6.819, 7.016, 9.792], [1.39, 3.783, 9.353], [3.802, 5.15, 6.194], [4.171, 9.731, 9.914], [4.555, 0.353, 12.196], [8.996, 0.065, 7.5], [2.251, 4.344, 13.351], [4.971, 4.491, 12.248], [0.916, 9.347, 8.102], [0.649, 4.064, 13.648], [5.853, 2.535, 9.996], [5.506, 8.428, 11.661], [6.688, 1.162, 6.613], [2.007, 5.626, 11.074], [2.917, 7.122, 7.71], [7.468, 6.926, 12.366], [3.815, 5.648, 19.515], [9.602, 5.55, 19.725], [6.35, 8.486, 20.906], [6.855, 0.364, 24.548], [6.66, 8.326, 17.33], [7.318, 2.707, 17.493], [8.785, 6.14, 22.908], [5.919, 9.459, 15.929], [1.584, 3.824, 19.956], [10.049, 4.1, 22.167], [7.968, 2.233, 13.677], [5.786, 10.057, 19.899], [9.523, 7.648, 18.804], [6.78, 4.566, 19.266], [0.711, 2.047, 16.33], [2.74, 4.044, 18.185], [0.334, 2.501, 21.051], [5.382, 5.94, 23.418], [9.25, 7.744, 20.868], [5.708, 2.43, 21.594], [1.789, 0.389, 16.024], [3.695, 9.531, 23.376], [2.81, 7.45, 19.041], [10.427, 6.034, 21.562], [7.721, 7.718, 22.202], [3.349, 7.919, 20.874], [4.623, 4.068, 17.454], [8.738, 8.661, 17.012], [6.767, 4.941, 24.392], [7.571, 7.34, 18.987], [0.487, 7.641, 22.672], [5.615, 9.982, 23.358], [2.41, 8.918, 15.786], [9.732, 1.109, 17.204], [7.529, 2.806, 22.459], [6.468, 6.626, 14.86], [2.47, 3.391, 15.966], [6.344, 6.101, 21.632], [2.107, 2.603, 22.293], [7.025, 10.107, 18.342], [2.859, 0.675, 22.121], [6.18, 8.011, 23.528], [2.614, 9.213, 17.921], [5.878, 6.427, 19.675], [3.941, 0.193, 20.462], [6.5, 0.396, 21.741], [4.741, 4.227, 22.395], [4.603, 1.266, 18.106], [3.628, 6.672, 23.92], [3.022, 4.209, 21.361], [1.839, 5.753, 17.672], [8.544, 0.934, 18.683], [8.663, 9.397, 22.82], [10.007, 0.932, 22.263], [1.514, 0.887, 20.354], [9.019, 2.527, 24.498], [0.64, 7.845, 16.236], [1.955, 5.766, 21.886], [4.575, 1.418, 22.945], [8.667, 4.306, 18.492], [4.328, 3.06, 20.094], [8.297, 1.056, 23.379], [0.362, 5.238, 14.73], [10.289, 9.46, 21.572], [8.421, 4.183, 23.593], [9.338, 2.651, 19.6], [0.921, 7.59, 19.61], [1.879, 2.186, 18.039], [2.578, 7.799, 22.676], [1.573, 9.73, 22.424], [2.809, 0.575, 18.714], [4.925, 5.831, 15.908], [3.51, 7.163, 16.059], [6.59, 1.722, 19.807], [0.947, 0.751, 13.762], [5.036, 8.33, 18.749], [6.438, 2.689, 15.372], [3.633, 2.838, 14.675], [3.78, 9.35, 14.366], [9.713, 8.832, 15.457], [2.751, 8.942, 11.849], [5.943, 6.387, 17.45], [6.896, 10.35, 13.526], [8.161, 3.775, 12.672], [10.37, 3.882, 17.107], [4.834, 1.504, 15.093], [9.535, 9.93, 19.627], [9.227, 0.047, 14.835], [5.699, 2.792, 18.431], [8.495, 5.105, 13.875], [0.334, 5.604, 16.515], [5.285, 10.295, 14.516], [9.263, 6.087, 17.3]]}, "structure_after_r2SCAN": {"cell_angstrom": [10.5, 10.5, 30.0], "elements": "Si O O Si Si Si Si O O Si Si O Si O O O O O O Si O O Si O O O O Si O Si O Si O O O O O O Si O O O Si O Si O Si Si O Si O Si Si O O Si O O O O O O O Si O Si O O O O O O O O O O Hf O O O O O O Hf Hf O Hf Hf Hf Hf O Hf O O Hf Hf Hf O O O O O O Hf Hf O O O O O O O Hf O O Hf O O O O O Hf O Hf O O O O O O O Hf O Hf O Hf Hf O O O Hf O Hf Hf O O Li O Li Ti O Ti O O O Ti O O O O Ti O Ti Ti O", "tags": "111001111100101010001101100110101000101010111000011100101001101101110101111211211211111112111211211121221121112122111221211122121221121121112211111111111111111111111", "positions_angstrom": [[8.421, 0.787, 13.609], [4.669, 4.687, 10.637], [2.745, 1.847, 13.376], [3.596, 3.694, 6.842], [5.059, 10.08, 8.662], [7.904, 6.745, 13.925], [2.674, 5.895, 12.492], [9.298, 0.5, 12.271], [0.415, 2.886, 14.386], [1.54, 8.66, 12.736], [6.963, 6.134, 8.429], [6.933, 4.547, 8.72], [9.574, 9.799, 11.231], [4.485, 0.013, 5.452], [6.657, 4.671, 12.46], [4.47, 0.942, 7.966], [4.663, 3.182, 12.723], [0.477, 1.61, 8.109], [4.698, 9.013, 7.514], [1.615, 8.083, 7.301], [4.276, 5.989, 12.69], [10.268, 5.767, 9.611], [4.222, 6.594, 6.795], [0.103, 4.378, 12.062], [8.331, 3.604, 10.827], [10.227, 4.294, 7.451], [6.672, 10.283, 8.828], [4.366, 9.572, 11.517], [5.035, 4.457, 14.879], [5.058, 1.201, 6.448], [8.988, 7.843, 14.492], [3.952, 9.093, 6.05], [10.102, 10.551, 9.928], [4.401, 7.62, 5.514], [2.312, 8.982, 6.092], [0.42, 6.954, 7.228], [1.888, 7.128, 13.123], [8.428, 6.353, 7.727], [4.446, 3.293, 9.843], [5.656, 6.439, 7.537], [0.241, 8.795, 11.772], [4.059, 3.789, 8.39], [3.778, 1.896, 12.175], [3.4, 2.316, 10.646], [7.308, 3.27, 9.634], [4.502, 2.638, 5.998], [7.608, 0.792, 7.93], [0.862, 3.185, 7.926], [8.03, 2.126, 8.801], [7.061, 7.942, 11.144], [1.206, 9.406, 14.127], [0.785, 4.835, 10.494], [9.959, 5.845, 7.967], [2.048, 3.235, 6.826], [8.211, 9.037, 10.85], [10.395, 0.1, 8.363], [6.858, 7.037, 9.8], [1.39, 3.783, 9.353], [3.802, 5.15, 6.194], [4.193, 9.779, 9.937], [4.685, 0.535, 12.18], [8.996, 0.065, 7.5], [2.348, 4.519, 13.334], [5.113, 4.677, 12.188], [0.916, 9.347, 8.102], [0.751, 4.292, 13.696], [5.888, 2.564, 10.023], [5.637, 8.584, 11.652], [6.688, 1.162, 6.613], [2.083, 5.671, 10.996], [2.917, 7.122, 7.71], [7.626, 7.094, 12.372], [4.073, 6.072, 19.594], [9.845, 5.969, 19.826], [6.648, 8.971, 21.017], [7.143, 0.828, 24.635], [6.919, 8.738, 17.451], [7.536, 3.178, 17.556], [9.073, 6.604, 22.995], [6.138, 9.796, 16.017], [1.866, 4.238, 20.031], [10.337, 4.564, 22.254], [8.132, 2.425, 13.661], [6.067, 10.504, 20.006], [9.792, 8.005, 18.876], [7.021, 4.959, 19.383], [0.874, 2.374, 16.396], [2.938, 4.373, 18.249], [0.603, 2.958, 21.163], [5.67, 6.404, 23.505], [9.554, 8.198, 20.947], [5.995, 2.895, 21.683], [1.819, 0.67, 15.966], [3.983, 9.995, 23.463], [3.118, 7.864, 19.106], [10.712, 6.496, 21.656], [8.009, 8.182, 22.289], [3.593, 8.385, 20.933], [4.834, 4.484, 17.519], [8.992, 8.989, 17.074], [7.055, 5.405, 24.479], [7.834, 7.744, 19.113], [0.775, 8.105, 22.759], [5.903, 10.446, 23.445], [2.57, 9.237, 15.9], [9.848, 1.486, 17.219], [7.817, 3.27, 22.545], [6.578, 6.807, 14.822], [2.655, 3.672, 16.012], [6.621, 6.568, 21.708], [2.395, 3.067, 22.38], [7.31, 10.51, 18.445], [3.147, 1.139, 22.208], [6.468, 8.475, 23.615], [2.849, 9.664, 17.984], [6.152, 6.804, 19.755], [4.228, 0.622, 20.571], [6.788, 0.86, 21.828], [5.029, 4.691, 22.482], [4.845, 1.7, 18.216], [3.916, 7.136, 24.007], [3.309, 4.668, 21.446], [2.058, 6.035, 17.673], [8.811, 1.345, 18.802], [8.951, 9.861, 22.906], [10.295, 1.396, 22.35], [1.801, 1.338, 20.47], [9.308, 2.991, 24.584], [0.84, 8.098, 16.302], [2.244, 6.23, 21.972], [4.863, 1.882, 23.031], [8.93, 4.715, 18.582], [4.602, 3.486, 20.199], [8.585, 1.52, 23.466], [0.513, 5.487, 14.766], [10.577, 9.92, 21.674], [8.709, 4.647, 23.68], [9.616, 3.065, 19.689], [1.206, 7.955, 19.611], [2.094, 2.496, 18.086], [2.866, 8.263, 22.763], [1.862, 10.194, 22.511], [3.077, 0.971, 18.859], [5.116, 6.153, 16.055], [3.75, 7.549, 16.282], [6.87, 2.156, 19.876], [1.251, 0.908, 14.027], [5.302, 8.74, 18.851], [6.631, 3.03, 15.479], [3.812, 3.154, 14.72], [3.937, 9.664, 14.486], [9.886, 9.043, 15.462], [2.883, 9.137, 11.961], [6.255, 6.787, 17.49], [6.989, 10.573, 13.549], [8.303, 3.947, 12.642], [10.574, 4.222, 17.196], [5.048, 1.832, 15.165], [9.84, 10.392, 19.723], [9.356, 0.223, 14.81], [5.955, 3.226, 18.52], [8.619, 5.268, 13.881], [0.543, 5.929, 16.552], [5.447, 10.606, 14.617], [9.487, 6.426, 17.39]]}, "run_times": ["melt and quench of 2 cells with the learned potential PET-MAD, 64 runs (165 atoms): 2,270 to 5,485 s each on 4 vCPUs (AMD EPYC, Intel Xeon).", "r²SCAN relaxation, 128 runs (165 atoms): 124 to 843 s each on 16 vCPUs (AMD EPYC, Intel Xeon).", "HSE06 single point, 4 runs (165 atoms): 485 to 1,230 s each on 16 vCPUs (AMD EPYC, Intel Xeon)."]}